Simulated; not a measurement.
{"what": "The passage of one NH₃ molecule from the gas through monolayer 1H-MoS₂ with a hole of one ring (three Mo and three S columns).", "series": ["Gases through monolayer 1H-MoS₂ with a hole of one ring (three Mo and three S columns) (the gas changes)", "NH₃ through openings in monolayer 1H-MoS₂ (the opening changes)", "NH₃ through sheets with a hole of one ring (three metal and three chalcogen columns) (the sheet changes)"], "method": "Plane-wave PAW DFT in VASP 6.6.1, with Gaussian smearing of 0.01 eV, and a correction of the energy for the cell's dipole. Structures, and every value that names no other method, are from r²SCAN+rVV10 on Γ alone, at its own lattice constant. Structures, paths and vibrations are on quicker settings (450 eV, coarser grids and softer datasets), and the values under energies are single points at 500 eV. At each minimum and top the next lower total moment was tried too. So was the next higher, if the free guest and the empty sheet have that much, if moments were opposed, or if the gap for turning a spin was under 1.2 eV. Where a low-lying state had two or more unpaired electrons on separate atoms, one start with those opposed was tried as well. The values of HSE06+D3(BJ), rev-vdW-DF2, RPBE+D3(0) are single points at those structures, from r²SCAN+rVV10's lowest spin state and any of another total within 0.4 eV, and not their own minima or saddles. D3 is added by the library dftd3, with no three-body term. Each value under energies includes the change that r²SCAN+rVV10 gave on a shifted 2×2 k-mesh. The periodic cell is neutral, with one guest, and the sheet free-standing, with no substrate or field. Spin is collinear, with no spin–orbit coupling. Energies are static, with no zero-point or thermal terms, except where they say so.", "search": "The learned potential PET-MAD-S 1.6 proposed the structures. It relaxed the gas from 36 random places and turns within the sheet, each at a fixed height and within 3.9 Å of the defect's middle, and from ten above it. From 5 of the lowest of those in which the gas and the sheet stayed whole, it pulled the gas out to both sides, which gave 5 whole ways through. r²SCAN+rVV10 followed the lowest from end to end, by our own optimiser: each image was relaxed across the path, with a spring to its proposed place, and the saddles of any highest humps were then converged with no spring. A saddle's order was tested only in the gas's own vibrations. Minima were relaxed in r²SCAN+rVV10 with every atom free and the cell fixed. No way was tried on which the gas comes out in pieces or changes atoms with the sheet, and reactions weren't searched for, so a lower route or minimum may exist.", "lab_check": "This kind missed four of its five marks against measurements, in r²SCAN+rVV10, one of them only for want of two rates. The barriers out of bilayer silica's cage for Ar, Kr and Xe are 1% under, 11% over and 22% over those that we infer from release temperatures on Ru (Zhong et al., Adv. Funct. Mater. 29, 1806583), so their rise from Ar to Xe is 57% too steep. Ten wells on graphene are 19% deeper in all than values scaled from graphite's, and neon's twice as deep. Three wells' heights are within 4%. Of twelve measured limits on rates through perfect sheets, ten are met, and for two we have no rate. We found no measured barrier for a known vacancy, boundary or hole, so those are unchecked.", "known_errors": "The search can miss a lower path or minimum. Eight random cases were searched again, harder and from another seed: seven gave the same within 2 meV, and one a top 16% higher. In cells 1.8 times as large, three cases on graphene and h-BN had tops and wells within 7%. The other functionals are at the main one's lattice constant, so part of their spread is strain. In graphene and h-BN, RPBE gains about 0.8 eV for each Å by which the sheet's bonds lengthen in all, which can be most of a low barrier, and rev-vdW-DF2 a third of that. On the chalcogenides that turns the relaxations' noise into up to 0.01 eV, or all of helium's well. ", "definitions": "Energies count from the free, relaxed gas and the empty sheet, unless they say otherwise. The path runs from above the sheet to below it. A height is that of the gas's centre of mass over the sheet's middle plane, as that lies about the opening. A well is a minimum in which the gas is whole, and none of its atoms lies within 1.2 times their covalent radii's sum of one of the sheet's. A minimum that fails that test counts as bonded, but for a noble gas's. The energy that is simply called the well's is that of the lowest before the path's first hump, or where the faces are alike, of any deeper one after its last, whose mirror image would come first. One within the opening is any between the first and last humps, and can lie outside the sheet. The contacts are the shortest, and the tightest for the atoms' covalent radii, and needn't be whole shells. An element's widening is the mean move, away from the gas and within the sheet's plane, of its atom that is nearest to the gas and any up to 0.3 Å further. A tilt is the angle of the line from its N to the mean of its H from the upward normal.", "doubts": ["Some of these results are doubtful; see the notes after them."], "empty_sheet": {"cell": "Mo24S48", "lattice_constant_A": 3.176, "faces_are_alike": true, "widest_straight_channel_radius_to_the_nuclei_A": 3.45, "cell_moment_muB": 0, "largest_opposed_moments_in_the_atoms'_spheres_muB": {"HSE06+D3(BJ)": [0.58, -0.56]}, "gap_between_the_cells_levels_at_Γ_eV": {"HSE06+D3(BJ)": 0.88}, "about": "This is the lowest form that was found from starts near the plain cut. One whose atoms have hopped to other sites could be lower.", "largest_move_as_the_opening_relaxed_A": 0.22}, "free_gas": {"bonds_A": ["N–H 1.015", "N–H 1.015", "N–H 1.015"], "moment_muB": 0}, "outcome": "In r²SCAN+rVV10 the path's images show no hump of over 0.02 eV, so no saddle was climbed. The gas bonds to the opening on its way, so it may stay there, and block it or react further, instead of passing. The search met a minimum in which the gas has bonded to the sheet, 2.17 eV under the free gas in r²SCAN+rVV10, which includes any change in the sheet's own form.", "energies": {"bonded_minimum_over_the_free_gas_eV": {"r²SCAN+rVV10": -2.17, "HSE06+D3(BJ)": -2.36, "rev-vdW-DF2": -2.0, "RPBE+D3(0)": -1.83}}, "bonded_minimum": {"height_A": -0.55, "from_the_axis_A": 1.47, "tilt_degrees": 100, "own_bonds_A": ["N–H 1.021", "N–H 1.028", "N–H 1.028"], "closest_contacts_A": ["N to Mo 2.20"], "bader_charge_e": 0.09, "largest_move_of_a_sheet_atom_A": 0.16, "cell_moment_muB": 0, "largest_opposed_moments_in_the_atoms'_spheres_muB": {"r²SCAN+rVV10": [0.48, -0.48], "HSE06+D3(BJ)": [0.64, -0.64]}, "gap_between_the_cells_levels_at_Γ_eV": {"r²SCAN+rVV10": 0.49, "HSE06+D3(BJ)": 0.92}}, "path": {"about": "In r²SCAN+rVV10 on the quicker settings and the coarser mesh, with the smearing's entropy. Here energies count from the first image, in which the gas is already near the sheet. The images include the saddles that were climbed. The others are only roughly relaxed, on springs, and can lie a few per cent over those. Of two humps that mirror each other only one was climbed. ", "images_height_A": [5.14, 4.62, 4.09, 3.57, 3.07, 2.57, 2.12, 1.69, 1.26, 0.83, 0.38, -0.1, -0.58, -0.95, -1.28, -1.69, -2.13, -2.6, -3.1, -3.59, -4.09, -4.62, -5.14], "images_eV": [0.0, -0.06, -0.16, -0.3, -0.61, -1.22, -1.6, -1.86, -1.99, -2.03, -2.04, -2.06, -2.07, -2.02, -1.99, -1.85, -1.6, -1.19, -0.58, -0.29, -0.15, -0.06, 0.0], "images_tilt_degrees": [22, 23, 19, 16, 16, 24, 33, 42, 52, 65, 78, 90, 101, 114, 127, 138, 146, 156, 162, 158, 153, 152, 152]}, "structures": {"about": "Cartesian positions in Å, from r²SCAN+rVV10, of the guest and then of 24 of the sheet's atoms about its way.", "cell": [[14.29, 8.25, 0.0], [-14.29, 8.25, 0.0], [0.0, 0.0, 17.0]], "empty": ["Mo 4.66 -0.90 0.00", "Mo 3.16 1.83 0.00", "S 4.70 0.93 1.55", "S 4.70 0.93 -1.55", "S -3.15 3.60 1.56", "S -3.15 3.60 -1.55", "S 0.00 3.46 1.52", "S 0.00 3.45 -1.51", "S 3.15 3.60 1.56", "Mo -3.10 -3.59 0.00", "S -1.55 -4.53 1.56", "S -1.55 -4.53 -1.56", "Mo 0.00 -3.66 0.00", "S 1.55 -4.53 1.55", "S 1.55 -4.53 -1.56", "Mo 3.10 -3.58 0.00", "S 2.99 -1.72 1.51", "S 3.00 -1.72 -1.52", "Mo -4.66 -0.90 0.00", "S -2.99 -1.72 1.51", "S -2.99 -1.72 -1.51", "S -4.70 0.93 1.55", "S -4.70 0.93 -1.55", "Mo -3.16 1.83 0.00"], "bonded_minimum": ["N 0.00 -1.53 -0.56", "H 0.00 -0.97 0.30", "H 0.85 -1.29 -1.08", "H -0.85 -1.29 -1.08", "Mo 4.70 -0.90 -0.01", "Mo 3.17 1.84 0.00", "S 4.70 0.93 1.55", "S 4.72 0.94 -1.55", "S -3.15 3.61 1.56", "S -3.15 3.61 -1.56", "S 0.00 3.44 1.51", "S 0.00 3.45 -1.51", "S 3.15 3.61 1.56", "Mo -3.12 -3.59 -0.01", "S -1.55 -4.54 1.56", "S -1.54 -4.53 -1.54", "Mo 0.00 -3.65 0.03", "S 1.55 -4.54 1.56", "S 1.54 -4.53 -1.54", "Mo 3.12 -3.59 -0.01", "S 2.99 -1.70 1.45", "S 3.12 -1.77 -1.60", "Mo -4.70 -0.90 -0.01", "S -2.99 -1.70 1.45", "S -3.12 -1.77 -1.60", "S -4.70 0.93 1.55", "S -4.72 0.94 -1.55", "Mo -3.17 1.84 0.00"]}, "notes_on_the_results": {"doubts": ["1 of the proposed minima didn't relax in DFT, and could be lower."]}, "run_times": ["r²SCAN+rVV10 relaxations of the perfect sheet's unit in VASP, at eight lattice constants (3 atoms): 1,317 s on 8 vCPUs (AMD EPYC).", "starting structures, relaxed by the learned potential PET-MAD-S 1.6, 2 runs (72 atoms): 32 to 167 s each on 4 vCPUs (AMD EPYC, Intel Xeon).", "r²SCAN+rVV10 relaxation in VASP, with any trials of other spin states, 7 runs (72 to 76 atoms): 2,685 to 25,883 s each on 32 vCPUs (AMD EPYC, Intel Xeon).", "r²SCAN+rVV10 relaxation in VASP, with any trials of other spin states (4 atoms): 164 s on 8 vCPUs (AMD EPYC).", "a search for resting places and paths, by the learned potential PET-MAD-S 1.6 (76 atoms): 878 s on 8 vCPUs (AMD EPYC).", "r²SCAN+rVV10 relaxation of one image across its path, in VASP, 23 runs (76 atoms): 1,725 to 6,744 s each on 16 vCPUs (AMD EPYC, Intel Xeon).", "single points in VASP, with any trials of other spin states, by r²SCAN+rVV10, rev-vdW-DF2, RPBE+D3(0), 2 runs (72 to 76 atoms): 19,402 to 28,855 s each on 16 vCPUs (AMD EPYC).", "single points in VASP, with any trials of other spin states, by r²SCAN+rVV10, HSE06+D3(BJ), 2 runs (72 to 76 atoms): 15,468 to 17,677 s each on 32 vCPUs (AMD EPYC).", "the guest's vibrations by finite differences, in r²SCAN+rVV10, in VASP (4 atoms): 1,007 s on 8 vCPUs (AMD EPYC).", "single points in VASP, with any trials of other spin states, by r²SCAN+rVV10, rev-vdW-DF2, RPBE+D3(0) (4 atoms): 339 s on 8 vCPUs (AMD EPYC).", "single points in VASP, with any trials of other spin states, by r²SCAN+rVV10, HSE06+D3(BJ) (4 atoms): 189 s on 8 vCPUs (AMD EPYC).", "single points in VASP, with any trials of other spin states, by r²SCAN+rVV10 (4 atoms): 69 s on 8 vCPUs (AMD EPYC)."]}